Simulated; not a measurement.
{"material": "Tm on InAlP₂(001)", "family": "semiconductors under one contact", "design": {"semiconductor": "InAlP2", "face": "(001)", "contact": "Tm"}, "name": "Tm on InAlP₂(001)", "semiconductor": "InAlP2", "semiconductor_face": "(001)", "contact": "Tm", "contact_structure": "hcp", "contact_space_group": "P6_3/mmc", "spin": "none, so any magnetic order is left out", "terminating_element": null, "segregated_element": null, "method": "Periodic cells of alternating semiconductor and contact, each with two interfaces and its own orientation of the contact, which takes the strain. The learned potential PET-MAD chose each cell's endings and arrangement. Our DFT code then relaxed all but the semiconductor's middle in r²SCAN (PAW, 480 eV). A barrier joins r²SCAN's Fermi level to the bulk's HSE06 band edges through the electrostatic potential in that middle, with spin–orbit coupling in the valence edge. It and the interface energy are means of the cell's two interfaces. The interface energy is against the bulk semiconductor and the strained contact, whose strain energy is the learned potential's, at the chemical potentials given, which are in the middle of any range that is left free, and against the pure element for any added atoms. That with no reservoir has each cell at the potentials that favour it least, of those that the two crystals allow with the difference between the two mixed elements held as given. A relaxation has settled once its forces are under 0.12 eV/Å and the next step promises under 0.03 eV, or once they are under 0.35 eV/Å and two steps have gained under 0.03 eV.", "check_against_measurements": {"summary": "The calculated electron barriers were compared with 84 published values, for cleanly laid metals and a few silicides on 16 semiconductors, and their difference between two semiconductors under one contact was 0.42 eV off (root mean square), or 0.38 eV without two partly finished cases. Diamond, SiC, GaN and ZnO were then set aside, as their barriers had been 0.6 to 1.2 eV off in separate checks of changing the contact, and on the other eleven it was 0.30 eV off, against 0.58 eV for predicting none, with barriers that were 0.16 eV too low on average, and nearly 0.4 eV on ZnS, ZnTe and CdTe. The difference between two contacts on one III–V crystal was worse than predicting none, and so was that between two nitrides or other such compounds on Si or Ge. On Ge, counting a later comparison, six of the seven contacts that were calculated under 0.35 eV measure 0.49 to 0.60. The ordered alloys, InAs, GaSb, AlSb, AlP, BP, BAs, BeTe, CdSe, the polar faces of CdS, compound contacts on any of these but Si and Ge, hole barriers, interface energies and the effect of changing the face are unchecked.", "properties": {"electron barrier": {"bar": "missed, with an error in a change of 0.42 eV, against a bar of 0.40 and 1.50 for predicting no change, once two partly finished cases are counted", "least_change_taken_as_resolved": "0.45 eV"}}, "failed": {"a barrier's change between two contacts on one III–V crystal": "an error in a change of 0.22 eV, against a bar of 0.40 and 0.17 for predicting no change", "a barrier's change between two nitrides or other such compounds on Si or Ge": "an error in a change of 0.36 eV, against a bar of 0.40 and 0.26 for predicting no change"}}, "known_limit": "Where our DFT code holds a lanthanide's 4f shell in the core, it uses pslibrary's PAW files with an added f projector. That projector was set by agreement with VASP, so a repeat in VASP isn't wholly independent.", "notes": ["the 4f electrons of Tm are held in the core, as for a trivalent atom", "every interface is clean and at 0 K; the search lets the outer 3 to 4 Å of each crystal mix, which for a reactive metal can take up most or all of the contact, as that may be only 11 Å thick", "the search is short and can miss the lowest arrangement, and the barriers have no image lowering or band bending", "the k-mesh is shifted to leave out the zone's centre, so states at a band's very edge aren't sampled; a negative barrier means that the Fermi level lies in the band, and its size is rough", "VASP supplied the band edges' small steps from the k-mesh to the true extrema, and the spin–orbit shift", "the learned potential was given Y in place of Tm", "the two mixed elements' chemical potentials differ as the energies of formation of InP and AlP do, or as nearly as the contact allows", "InAlP₂ is an ordered crystal, which stands for the alloy with equal parts"], "caution": "Some of these results are doubtful; see the notes after them.", "electron_barrier_eV": 0.49, "hole_barrier_eV": 1.75, "hse06_band_gap_eV": 2.23, "interface_energy_J_per_m2": null, "interface_energy_with_no_reservoir_J_per_m2": null, "values_are": "means over the cells", "cells_without_a_result": 0, "barrier_standard_error_eV": 0.09, "barrier_standard_error_is": "from the difference between a cell's two interfaces", "chemical_potentials_against_the_elements_eV": {"In": -0.36, "Al": -1.1, "P": -0.36, "Tm": 0.0}, "cells": [{"contact_face": "(10-10)", "contact_strains_percent": [0.8, -2.2], "area_angstrom2": 96.6, "formula": "Al24In24P57Tm42", "electron_barrier_eV": 0.46, "hole_barrier_eV": 1.77, "interface_energy_J_per_m2": null, "rough_electron_barriers_at_the_semiconductors_upper_and_lower_faces_from_the_field_in_its_middle_eV": [0.21, 0.7], "k_mesh": [4, 4, 1], "largest_force_eV_per_angstrom": 0.046, "relaxation_settled": true, "thickest_mixed_layer_angstrom": 6.9, "contact_atoms": 42, "contact_atoms_over_3.6_angstrom_from_the_semiconductors": 1, "structure_from_the_learned_potential": {"lattice_angstrom": [[4.012, 8.024, 0.0], [-8.024, 8.024, 0.0], [-2.872, 0.282, 37.266]], "species": ["Tm", "P", "P", "In", "Tm", "Tm", "P", "P", "Tm", "Tm", "Tm", "In", "Tm", "Tm", "P", "P", "P", "In", "Tm", "In", "Tm", "Tm", "In", "Tm", "Tm", "Tm", "In", "P", "P", "P", "P", "P", "P", "Al", "Al", "Al", "Al", "Al", "Al", "P", "P", "P", "P", "P", "P", "In", "In", "In", "In", "In", "In", "P", "P", "P", "P", "P", "P", "Al", "Al", "Al", "Al", "Al", "Al", "P", "P", "P", "P", "P", "P", "In", "In", "In", "In", "In", "In", "P", "P", "P", "P", "P", "P", "Al", "Al", "Al", "Al", "Al", "Al", "P", "P", "P", "P", "P", "P", "In", "In", "In", "In", "In", "In", "P", "P", "P", "P", "P", "P", "Al", "Al", "Al", "Al", "Al", "Al", "Tm", "Tm", "Tm", "Tm", "Tm", "Tm", "P", "P", "P", "P", "P", "P", "Tm", "P", "Tm", "Tm", "Tm", "Tm", "Tm", "Tm", "P", "Tm", "Tm", "Tm", "Tm", "Tm", "Tm", "Tm", "Tm", "Tm", "Tm", "Tm", "Tm", "Tm", "Tm", "Tm"], "cartesian_positions_angstrom": [[0.343, 11.868, -17.731], [-2.001, 4.818, -15.68], [-2.043, 10.722, -16.532], [3.355, 7.138, -15.866], [0.144, 11.078, -14.496], [0.473, 5.739, -14.965], [-0.878, 8.244, -14.448], [-6.169, 11.141, -14.254], [-3.142, 10.108, -13.886], [-6.096, 8.22, -13.835], [1.82, 8.555, -13.375], [-1.813, 12.886, -12.746], [-4.817, 13.516, -12.907], [-2.813, 6.222, -13.036], [-2.313, 3.168, -12.117], [4.01, 8.058, -11.824], [-3.943, 8.472, -11.747], [-0.572, 9.783, -11.515], [0.487, 2.786, -11.832], [0.062, 6.406, -11.717], [-3.381, 11.14, -10.495], [-5.915, 6.954, -10.353], [1.97, 4.964, -9.895], [-2.083, 7.906, -9.543], [2.124, 8.206, -9.726], [-2.09, 4.164, -9.534], [-5.998, 10.02, -9.286], [-3.968, 6.01, -8.44], [0.061, 9.989, -8.526], [-3.976, 14.068, -8.525], [-0.054, 6.079, -8.418], [-0.313, 2.127, -8.318], [-3.729, 9.932, -8.095], [-0.082, 11.987, -7.054], [-3.991, 12.107, -7.034], [-4.024, 16.047, -7.042], [-4.001, 7.889, -6.904], [-0.016, 4.12, -6.945], [0.052, 8.082, -6.988], [-2.016, 12.055, -5.699], [-6.048, 8.018, -5.717], [2.018, 4.016, -5.728], [2.035, 8.009, -5.695], [-2.069, 4.023, -5.716], [-1.954, 8.007, -5.683], [-2.006, 10.03, -4.14], [-6.018, 6.018, -4.14], [-6.018, 10.03, -4.14], [2.006, 6.018, -4.14], [2.006, 10.03, -4.14], [-2.006, 6.018, -4.14], [0.0, 10.03, -2.588], [-4.012, 6.018, -2.588], [-4.012, 10.03, -2.588], [-4.012, 14.041, -2.588], [0.0, 2.006, -2.588], [0.0, 6.018, -2.588], [0.0, 12.035, -1.294], [-4.012, 8.024, -1.294], [-4.012, 12.035, -1.294], [0.0, 0.0, -1.294], [0.0, 4.012, -1.294], [0.0, 8.024, -1.294], [-2.006, 12.035, 0.0], [-6.018, 8.024, 0.0], [2.006, 4.012, 0.0], [2.006, 8.024, 0.0], [-2.006, 4.012, 0.0], [-2.006, 8.024, 0.0], [-2.006, 10.03, 1.552], [-6.018, 6.018, 1.552], [-6.018, 10.03, 1.552], [2.006, 6.018, 1.552], [2.006, 10.03, 1.552], [-2.006, 6.018, 1.552], [0.0, 10.03, 3.104], [-4.012, 6.018, 3.104], [-4.012, 10.03, 3.104], [-4.012, 14.041, 3.104], [0.0, 2.006, 3.104], [0.0, 6.018, 3.104], [0.0, 12.035, 4.398], [-4.012, 8.024, 4.398], [-4.012, 12.035, 4.398], [0.0, 0.0, 4.398], [0.0, 4.012, 4.398], [0.0, 8.024, 4.398], [-2.005, 12.092, 5.692], [-6.013, 7.997, 5.701], [1.996, 4.051, 5.713], [2.007, 7.985, 5.73], [-1.997, 4.02, 5.733], [-2.013, 7.956, 5.703], [-6.022, 6.032, 7.307], [-2.008, 6.007, 7.335], [1.962, 6.002, 7.345], [-6.104, 10.03, 7.171], [-1.952, 1.992, 7.235], [-2.023, 10.032, 7.095], [-0.04, 5.991, 9.046], [-4.002, 14.124, 8.946], [-4.019, 5.821, 8.993], [-4.037, 10.075, 8.701], [-0.049, 9.928, 8.746], [0.039, 1.941, 8.921], [-3.334, 3.697, 10.116], [-0.56, 3.886, 10.15], [-4.577, 12.052, 9.984], [0.622, 8.083, 10.099], [3.368, 8.063, 10.234], [-4.551, 8.021, 9.821], [-6.183, 5.96, 11.336], [-2.242, 6.171, 11.443], [-2.219, 2.129, 12.678], [-6.304, 9.955, 11.423], [-2.123, 10.005, 10.758], [1.821, 5.844, 11.858], [-4.407, 3.873, 12.255], [-4.055, 11.72, 12.296], [-0.122, 3.97, 12.505], [-0.273, 8.038, 12.299], [-4.088, 15.897, 12.617], [-4.048, 8.166, 12.13], [-2.13, 9.674, 13.854], [-0.56, 8.352, 15.852], [-5.691, 8.176, 14.401], [-3.716, 13.517, 14.355], [1.703, 3.388, 14.747], [2.185, 8.019, 15.451], [-4.21, 4.83, 14.993], [-0.638, 5.984, 14.539], [0.478, 1.156, 16.377], [-3.084, 7.864, 16.796], [2.512, 5.167, 17.717], [-0.089, 10.254, 17.702], [-2.464, 14.714, 17.357], [-0.953, 3.445, 17.111], [-0.175, 6.824, 18.252], [-3.116, 11.228, 16.497], [2.98, 8.511, 19.034], [-3.425, 5.427, 19.036], [-5.664, 9.952, 18.23], [-2.438, 8.886, 20.194], [-4.926, 13.747, 21.416], [0.665, 10.701, 21.236], [-5.731, 7.713, 20.892], [0.147, 3.827, 20.512]]}, "structure_relaxed_in_r2scan": {"lattice_angstrom": [[4.012, 8.024, 0.0], [-8.024, 8.024, 0.0], [-2.799, 0.429, 36.593]], "species": ["Tm", "P", "P", "In", "Tm", "Tm", "P", "P", "Tm", "Tm", "Tm", "In", "Tm", "Tm", "P", "P", "P", "In", "Tm", "In", "Tm", "Tm", "In", "Tm", "Tm", "Tm", "In", "P", "P", "P", "P", "P", "P", "Al", "Al", "Al", "Al", "Al", "Al", "P", "P", "P", "P", "P", "P", "In", "In", "In", "In", "In", "In", "P", "P", "P", "P", "P", "P", "Al", "Al", "Al", "Al", "Al", "Al", "P", "P", "P", "P", "P", "P", "In", "In", "In", "In", "In", "In", "P", "P", "P", "P", "P", "P", "Al", "Al", "Al", "Al", "Al", "Al", "P", "P", "P", "P", "P", "P", "In", "In", "In", "In", "In", "In", "P", "P", "P", "P", "P", "P", "Al", "Al", "Al", "Al", "Al", "Al", "Tm", "Tm", "Tm", "Tm", "Tm", "Tm", "P", "P", "P", "P", "P", "P", "Tm", "P", "Tm", "Tm", "Tm", "Tm", "Tm", "Tm", "P", "Tm", "Tm", "Tm", "Tm", "Tm", "Tm", "Tm", "Tm", "Tm", "Tm", "Tm", "Tm", "Tm", "Tm", "Tm"], "cartesian_positions_angstrom": [[0.444, 11.835, -17.404], [-1.857, 4.634, -15.381], [-2.1, 10.98, -16.452], [3.316, 7.127, -15.564], [0.11, 11.049, -14.386], [0.524, 5.684, -14.798], [-0.938, 8.066, -14.39], [-6.071, 11.061, -13.87], [-3.047, 9.75, -14.078], [-6.132, 8.234, -13.603], [1.555, 8.481, -13.036], [-1.966, 12.62, -12.545], [-4.875, 13.522, -12.776], [-2.789, 5.948, -12.94], [-2.347, 3.104, -12.077], [3.9, 8.014, -11.683], [-3.921, 8.174, -11.828], [-0.72, 10.214, -11.198], [0.376, 2.715, -11.628], [0.04, 6.179, -11.565], [-3.841, 10.709, -10.876], [-5.978, 6.783, -10.317], [2.042, 4.8, -9.877], [-2.02, 7.902, -9.637], [2.104, 8.042, -9.558], [-1.965, 4.18, -9.529], [-6.053, 9.753, -9.187], [-3.917, 6.03, -8.502], [0.15, 9.941, -8.45], [-4.014, 14.145, -8.439], [-0.038, 6.111, -8.374], [-0.368, 2.115, -8.31], [-3.631, 9.977, -8.228], [-0.036, 12.012, -7.085], [-3.939, 12.099, -7.082], [-4.034, 16.078, -6.982], [-3.99, 7.954, -6.999], [0.001, 4.114, -6.945], [0.004, 8.075, -6.935], [-1.982, 12.058, -5.711], [-6.017, 8.031, -5.722], [2.054, 4.011, -5.741], [2.007, 8.017, -5.656], [-2.043, 4.032, -5.705], [-2.006, 8.02, -5.66], [-2.006, 10.03, -4.14], [-6.018, 6.018, -4.14], [-6.018, 10.03, -4.14], [2.006, 6.018, -4.14], [2.006, 10.03, -4.14], [-2.006, 6.018, -4.14], [0.0, 10.03, -2.588], [-4.012, 6.018, -2.588], [-4.012, 10.03, -2.588], [-4.012, 14.041, -2.588], [0.0, 2.006, -2.588], [0.0, 6.018, -2.588], [0.0, 12.035, -1.294], [-4.012, 8.024, -1.294], [-4.012, 12.035, -1.294], [0.0, 0.0, -1.294], [0.0, 4.012, -1.294], [0.0, 8.024, -1.294], [-2.006, 12.035, 0.0], [-6.018, 8.024, 0.0], [2.006, 4.012, 0.0], [2.006, 8.024, 0.0], [-2.006, 4.012, 0.0], [-2.006, 8.024, 0.0], [-2.006, 10.03, 1.552], [-6.018, 6.018, 1.552], [-6.018, 10.03, 1.552], [2.006, 6.018, 1.552], [2.006, 10.03, 1.552], [-2.006, 6.018, 1.552], [0.0, 10.03, 3.104], [-4.012, 6.018, 3.104], [-4.012, 10.03, 3.104], [-4.012, 14.041, 3.104], [0.0, 2.006, 3.104], [0.0, 6.018, 3.104], [0.0, 12.035, 4.398], [-4.012, 8.024, 4.398], [-4.012, 12.035, 4.398], [0.0, 0.0, 4.398], [0.0, 4.012, 4.398], [0.0, 8.024, 4.398], [-2.003, 12.08, 5.676], [-6.011, 7.985, 5.702], [2.002, 4.039, 5.706], [2.007, 8.0, 5.736], [-2.005, 4.023, 5.744], [-2.015, 7.971, 5.699], [-6.02, 6.0, 7.328], [-2.014, 6.031, 7.359], [1.959, 5.994, 7.348], [-6.133, 10.02, 7.195], [-1.97, 1.993, 7.282], [-2.011, 10.038, 7.13], [-0.034, 5.996, 9.017], [-4.003, 14.15, 8.95], [-4.014, 5.907, 9.028], [-4.05, 10.093, 8.717], [-0.065, 9.966, 8.821], [0.023, 1.991, 8.973], [-3.352, 3.794, 10.124], [-0.644, 3.952, 10.172], [-4.646, 12.094, 9.942], [0.583, 8.057, 10.118], [3.288, 8.085, 10.229], [-4.63, 8.06, 9.868], [-6.259, 5.921, 11.318], [-2.382, 6.264, 11.698], [-2.175, 2.133, 12.526], [-6.304, 9.993, 11.456], [-2.21, 10.082, 10.746], [1.825, 5.863, 11.909], [-4.42, 3.871, 12.256], [-4.036, 11.789, 12.215], [-0.102, 3.974, 12.493], [-0.218, 7.985, 12.348], [-4.06, 15.864, 12.547], [-4.022, 8.404, 12.116], [-1.888, 9.681, 13.83], [-0.586, 8.238, 15.769], [-5.716, 8.127, 14.273], [-3.741, 13.4, 14.378], [1.638, 3.339, 14.714], [2.147, 8.026, 15.28], [-4.227, 4.83, 14.964], [-0.648, 5.916, 14.5], [0.432, 1.146, 16.178], [-3.114, 7.772, 16.602], [2.577, 5.128, 17.639], [-0.056, 10.186, 17.478], [-2.433, 14.74, 17.123], [-0.929, 3.415, 16.981], [-0.188, 6.789, 18.054], [-3.124, 11.063, 16.441], [3.09, 8.552, 18.791], [-3.26, 5.285, 18.711], [-5.741, 9.915, 17.984], [-2.453, 8.971, 19.778], [-4.857, 13.913, 21.084], [0.714, 10.724, 20.932], [-5.694, 7.434, 20.372], [0.176, 3.931, 20.164]]}}, {"contact_face": "(10-10)", "contact_strains_percent": [6.3, 3.1], "area_angstrom2": 64.4, "formula": "Al15In16P38Tm26", "electron_barrier_eV": 0.38, "hole_barrier_eV": 1.85, "interface_energy_J_per_m2": null, "rough_electron_barriers_at_the_semiconductors_upper_and_lower_faces_from_the_field_in_its_middle_eV": [0.48, 0.28], "k_mesh": [6, 2, 1], "largest_force_eV_per_angstrom": 0.107, "relaxation_settled": true, "thickest_mixed_layer_angstrom": 7.6, "contact_atoms": 26, "contact_atoms_over_3.6_angstrom_from_the_semiconductors": 1, "structure_from_the_learned_potential": {"lattice_angstrom": [[4.012, 4.012, 0.0], [-8.024, 8.024, 0.0], [1.398, -0.381, 36.591]], "species": ["P", "In", "Tm", "Tm", "P", "P", "Tm", "Tm", "In", "In", "P", "P", "Tm", "Tm", "In", "Tm", "Tm", "P", "P", "P", "P", "Al", "Al", "Al", "Al", "P", "P", "P", "P", "In", "In", "In", "In", "P", "P", "P", "P", "Al", "Al", "Al", "Al", "P", "P", "P", "P", "In", "In", "In", "In", "P", "P", "P", "P", "Al", "Al", "Al", "Al", "P", "P", "P", "P", "In", "In", "In", "In", "P", "P", "P", "P", "Al", "Al", "Al", "Tm", "Tm", "P", "Tm", "P", "P", "P", "Tm", "Tm", "Tm", "Tm", "Tm", "Tm", "P", "Tm", "Tm", "Tm", "Tm", "Tm", "Tm", "Tm", "Tm", "Tm"], "cartesian_positions_angstrom": [[-5.944, 9.52, -16.873], [0.048, 5.907, -16.698], [-2.647, 7.713, -16.103], [-6.006, 10.112, -14.128], [-0.86, 3.018, -13.929], [-3.247, 9.259, -13.899], [0.593, 5.504, -13.57], [-4.723, 6.696, -13.329], [-2.57, 4.51, -12.454], [-1.568, 7.79, -12.033], [1.985, 3.948, -11.739], [-6.162, 8.39, -11.74], [-0.267, 2.167, -11.324], [-3.907, 10.159, -11.371], [-1.958, 5.648, -9.899], [1.946, 4.028, -9.003], [-5.944, 8.068, -9.047], [-0.02, 1.976, -8.414], [-3.98, 10.119, -8.446], [0.064, 5.956, -8.348], [-4.058, 6.068, -8.428], [-0.019, 8.047, -7.14], [-0.225, 4.031, -6.956], [-3.756, 7.995, -7.024], [-3.995, 12.045, -6.825], [-1.894, 8.039, -5.674], [-5.9, 8.034, -5.758], [1.923, 4.003, -5.736], [-2.135, 3.998, -5.674], [-2.006, 6.018, -4.14], [-2.006, 10.03, -4.14], [2.006, 2.006, -4.14], [2.006, 6.018, -4.14], [0.0, 6.018, -2.588], [-4.012, 6.018, -2.588], [-4.012, 10.03, -2.588], [0.0, 2.006, -2.588], [0.0, 8.024, -1.294], [-4.012, 8.024, -1.294], [0.0, 0.0, -1.294], [0.0, 4.012, -1.294], [-2.006, 8.024, 0.0], [-6.018, 8.024, 0.0], [2.006, 4.012, 0.0], [-2.006, 4.012, 0.0], [-2.006, 6.018, 1.552], [-2.006, 10.03, 1.552], [2.006, 2.006, 1.552], [2.006, 6.018, 1.552], [0.0, 6.018, 3.104], [-4.012, 6.018, 3.104], [-4.012, 10.03, 3.104], [0.0, 2.006, 3.104], [0.0, 8.024, 4.398], [-4.012, 8.024, 4.398], [0.0, 0.0, 4.398], [0.0, 4.012, 4.398], [-2.004, 7.983, 5.664], [-6.018, 8.125, 5.69], [1.974, 4.056, 5.771], [-1.982, 3.865, 5.705], [-1.854, 5.911, 7.108], [-2.019, 10.065, 7.07], [1.798, 2.068, 7.334], [-2.026, 1.981, 7.467], [-3.934, 5.861, 8.564], [-4.008, 10.142, 8.65], [-0.165, 6.053, 9.025], [-0.044, 2.089, 9.152], [-3.839, 7.98, 9.453], [-0.904, 8.167, 9.857], [-7.737, 7.997, 10.057], [-2.438, 5.966, 11.269], [1.394, 6.051, 11.322], [-5.455, 7.824, 11.216], [-3.086, 9.526, 11.786], [-0.43, 8.253, 12.22], [-0.688, 4.158, 12.376], [3.068, 3.84, 12.187], [1.01, 1.912, 12.281], [-4.832, 7.098, 13.967], [-2.451, 4.176, 14.551], [1.093, 4.484, 14.555], [-1.712, 7.578, 14.581], [-4.044, 10.828, 14.817], [1.474, 1.413, 14.94], [-0.59, 2.321, 16.881], [-3.4, 5.254, 17.874], [-5.827, 8.127, 17.273], [-0.192, 5.867, 17.281], [-2.654, 8.827, 17.636], [2.748, 3.33, 18.123], [-1.312, 4.133, 20.867], [-5.488, 6.593, 20.414], [0.653, 1.476, 20.178]]}, "structure_relaxed_in_r2scan": {"lattice_angstrom": [[4.012, 4.012, 0.0], [-8.024, 8.024, 0.0], [1.539, -0.168, 35.721]], "species": ["P", "In", "Tm", "Tm", "P", "P", "Tm", "Tm", "In", "In", "P", "P", "Tm", "Tm", "In", "Tm", "Tm", "P", "P", "P", "P", "Al", "Al", "Al", "Al", "P", "P", "P", "P", "In", "In", "In", "In", "P", "P", "P", "P", "Al", "Al", "Al", "Al", "P", "P", "P", "P", "In", "In", "In", "In", "P", "P", "P", "P", "Al", "Al", "Al", "Al", "P", "P", "P", "P", "In", "In", "In", "In", "P", "P", "P", "P", "Al", "Al", "Al", "Tm", "Tm", "P", "Tm", "P", "P", "P", "Tm", "Tm", "Tm", "Tm", "Tm", "Tm", "P", "Tm", "Tm", "Tm", "Tm", "Tm", "Tm", "Tm", "Tm", "Tm"], "cartesian_positions_angstrom": [[-6.584, 9.461, -16.463], [-0.11, 5.882, -16.314], [-2.398, 7.702, -15.387], [-6.134, 10.383, -14.006], [-1.013, 3.129, -13.72], [-3.377, 9.516, -13.703], [0.344, 5.658, -13.227], [-4.76, 6.859, -12.93], [-2.694, 4.728, -12.298], [-1.346, 8.959, -10.536], [1.848, 4.173, -11.571], [-6.281, 8.697, -11.763], [-0.297, 2.285, -11.225], [-4.086, 10.466, -11.326], [-1.859, 6.203, -9.934], [1.986, 4.107, -8.907], [-5.957, 8.049, -9.17], [0.04, 1.97, -8.39], [-4.001, 10.162, -8.459], [0.081, 5.922, -8.245], [-4.013, 6.061, -8.357], [-0.008, 8.014, -7.094], [-0.209, 3.979, -6.922], [-3.827, 8.09, -7.034], [-3.965, 12.028, -6.807], [-1.935, 8.034, -5.681], [-5.904, 8.032, -5.721], [1.948, 4.004, -5.709], [-2.126, 3.998, -5.638], [-2.006, 6.018, -4.14], [-2.006, 10.03, -4.14], [2.006, 2.006, -4.14], [2.006, 6.018, -4.14], [0.0, 6.018, -2.588], [-4.012, 6.018, -2.588], [-4.012, 10.03, -2.588], [0.0, 2.006, -2.588], [0.0, 8.024, -1.294], [-4.012, 8.024, -1.294], [0.0, 0.0, -1.294], [0.0, 4.012, -1.294], [-2.006, 8.024, 0.0], [-6.018, 8.024, 0.0], [2.006, 4.012, 0.0], [-2.006, 4.012, 0.0], [-2.006, 6.018, 1.552], [-2.006, 10.03, 1.552], [2.006, 2.006, 1.552], [2.006, 6.018, 1.552], [0.0, 6.018, 3.104], [-4.012, 6.018, 3.104], [-4.012, 10.03, 3.104], [0.0, 2.006, 3.104], [0.0, 8.024, 4.398], [-4.012, 8.024, 4.398], [0.0, 0.0, 4.398], [0.0, 4.012, 4.398], [-1.999, 7.982, 5.667], [-6.017, 8.125, 5.669], [1.979, 4.065, 5.746], [-1.984, 3.892, 5.691], [-1.858, 5.91, 7.156], [-2.011, 10.074, 7.077], [1.808, 2.073, 7.318], [-2.017, 1.999, 7.469], [-3.949, 5.87, 8.582], [-4.01, 10.101, 8.625], [-0.124, 6.083, 9.012], [-0.018, 2.05, 9.104], [-3.875, 7.969, 9.505], [-0.953, 8.154, 9.85], [-7.701, 7.96, 10.016], [-2.486, 5.958, 11.327], [1.272, 6.031, 11.368], [-5.496, 7.828, 11.222], [-3.12, 9.5, 11.804], [-0.469, 8.182, 12.184], [-0.743, 4.073, 12.201], [3.031, 3.832, 12.136], [0.975, 1.913, 12.199], [-4.839, 6.984, 13.87], [-2.513, 4.189, 14.31], [0.984, 4.456, 14.399], [-1.945, 7.875, 14.583], [-4.101, 10.735, 14.705], [1.295, 1.665, 14.912], [-0.842, 2.34, 16.65], [-3.684, 5.394, 17.102], [-6.021, 8.089, 17.016], [-0.371, 5.986, 16.991], [-2.852, 8.891, 17.721], [2.313, 3.34, 17.613], [-1.339, 4.365, 20.273], [-4.735, 6.729, 19.931], [0.384, 1.279, 19.854]]}}, {"contact_face": "(10-10)", "contact_strains_percent": [3.1, -4.4], "area_angstrom2": 96.6, "formula": "Al24In23P55Tm45", "electron_barrier_eV": 0.62, "hole_barrier_eV": 1.61, "interface_energy_J_per_m2": null, "rough_electron_barriers_at_the_semiconductors_upper_and_lower_faces_from_the_field_in_its_middle_eV": [0.7, 0.54], "depth_of_the_deepest_atom_whose_bonding_differs_from_the_bulks_angstrom": 4.0, "k_mesh": [6, 2, 1], "largest_force_eV_per_angstrom": 0.087, "relaxation_settled": true, "thickest_mixed_layer_angstrom": 5.3, "contact_atoms": 45, "contact_atoms_over_3.6_angstrom_from_the_semiconductors": 9, "structure_from_the_learned_potential": {"lattice_angstrom": [[4.012, 4.012, 0.0], [-12.035, 12.035, 0.0], [1.426, -3.977, 38.07]], "species": ["Tm", "Tm", "Tm", "P", "Tm", "P", "P", "P", "P", "Tm", "In", "Tm", "Tm", "Tm", "Tm", "In", "P", "In", "Tm", "Tm", "In", "In", "Tm", "P", "Tm", "P", "Tm", "P", "P", "P", "P", "Al", "Al", "Al", "Al", "Al", "Al", "P", "P", "P", "P", "P", "P", "In", "In", "In", "In", "In", "In", "P", "P", "P", "P", "P", "P", "Al", "Al", "Al", "Al", "Al", "Al", "P", "P", "P", "P", "P", "P", "In", "In", "In", "In", "In", "In", "P", "P", "P", "P", "P", "P", "Al", "Al", "Al", "Al", "Al", "Al", "P", "P", "P", "P", "P", "P", "In", "In", "In", "In", "In", "In", "P", "P", "P", "P", "P", "Al", "Al", "Al", "Al", "Al", "Al", "Tm", "P", "Tm", "Tm", "P", "P", "Tm", "Tm", "Tm", "P", "Tm", "P", "P", "P", "Tm", "Tm", "Tm", "Tm", "P", "Tm", "Tm", "Tm", "Tm", "Tm", "Tm", "Tm", "Tm", "Tm", "Tm", "Tm", "Tm", "Tm", "Tm", "Tm", "Tm", "Tm", "Tm", "Tm", "Tm"], "cartesian_positions_angstrom": [[-2.114, 7.158, -15.937], [0.278, 4.427, -15.601], [-4.845, 9.742, -15.126], [-8.181, 11.425, -14.336], [-6.364, 13.596, -14.165], [0.012, 7.063, -14.138], [-4.053, 7.239, -13.916], [-8.011, 15.668, -13.456], [0.045, 3.572, -12.946], [-10.029, 13.666, -13.338], [-7.395, 7.87, -13.384], [-2.117, 5.323, -13.138], [2.128, 5.551, -12.937], [-1.817, 9.078, -13.114], [-7.573, 10.674, -11.724], [-4.72, 8.95, -11.804], [-5.806, 12.869, -11.564], [0.085, 7.274, -11.303], [-7.256, 15.092, -10.83], [-0.739, 4.099, -10.287], [-10.034, 14.008, -10.004], [2.074, 5.224, -9.808], [-2.221, 7.987, -9.369], [-7.864, 10.384, -8.86], [-5.739, 12.289, -8.872], [-4.016, 9.973, -8.492], [-6.1, 8.061, -8.977], [-4.081, 6.138, -8.377], [-0.08, 6.074, -8.356], [-7.946, 14.079, -8.311], [0.012, 2.077, -8.289], [-8.216, 12.0, -7.116], [-0.03, 0.012, -7.005], [0.143, 8.133, -7.063], [0.003, 4.131, -6.955], [-4.09, 10.921, -6.324], [-3.957, 8.116, -6.736], [-6.129, 12.068, -5.811], [-10.081, 12.03, -5.694], [-1.845, 8.018, -5.713], [-6.099, 8.063, -5.752], [2.006, 4.02, -5.697], [-1.977, 4.014, -5.672], [-6.018, 10.03, -4.14], [-6.018, 14.041, -4.14], [-2.006, 6.018, -4.14], [-2.006, 10.03, -4.14], [-10.03, 14.041, -4.14], [2.006, 6.018, -4.14], [-4.012, 10.03, -2.588], [-8.024, 10.03, -2.588], [0.0, 6.018, -2.588], [-4.012, 6.018, -2.588], [-8.024, 14.041, -2.588], [0.0, 2.006, -2.588], [-4.012, 12.035, -1.294], [-8.024, 12.035, -1.294], [0.0, 8.024, -1.294], [-4.012, 8.024, -1.294], [0.0, 0.0, -1.294], [0.0, 4.012, -1.294], [-6.018, 12.035, 0.0], [-10.03, 12.035, 0.0], [-2.006, 8.024, 0.0], [-6.018, 8.024, 0.0], [2.006, 4.012, 0.0], [-2.006, 4.012, 0.0], [-6.018, 10.03, 1.552], [-6.018, 14.041, 1.552], [-2.006, 6.018, 1.552], [-2.006, 10.03, 1.552], [-10.03, 14.041, 1.552], [2.006, 6.018, 1.552], [-4.012, 10.03, 3.104], [-8.024, 10.03, 3.104], [0.0, 6.018, 3.104], [-4.012, 6.018, 3.104], [-8.024, 14.041, 3.104], [0.0, 2.006, 3.104], [-4.012, 12.035, 4.398], [-8.024, 12.035, 4.398], [0.0, 8.024, 4.398], [-4.012, 8.024, 4.398], [0.0, 0.0, 4.398], [0.0, 4.012, 4.398], [-6.023, 11.982, 5.697], [-9.997, 12.059, 5.597], [-2.004, 7.975, 5.744], [-6.012, 7.98, 5.724], [1.992, 4.114, 5.738], [-2.041, 4.021, 5.723], [-2.082, 5.995, 7.377], [-6.087, 14.065, 7.094], [-6.002, 5.956, 7.292], [-1.854, 2.083, 7.423], [1.711, 2.037, 7.146], [-5.935, 9.996, 7.266], [-3.969, 9.933, 8.959], [-4.168, 6.06, 9.066], [-8.056, 9.938, 8.718], [-0.135, 5.6, 9.128], [-8.13, 14.35, 8.704], [-1.105, 3.474, 9.641], [-10.891, 12.492, 9.183], [-7.495, 8.005, 9.968], [-3.536, 3.182, 10.975], [-8.405, 11.994, 9.981], [-4.611, 8.078, 10.489], [2.382, 4.066, 10.625], [0.436, 2.043, 10.737], [-2.341, 5.965, 11.146], [-6.255, 13.825, 10.625], [-4.692, 12.096, 12.064], [-8.027, 14.835, 12.553], [-0.797, 3.282, 12.783], [-6.776, 10.229, 12.166], [-9.968, 12.782, 12.626], [1.109, 5.397, 12.642], [-6.066, 5.573, 11.417], [-2.323, 5.272, 14.106], [-8.304, 11.17, 14.304], [0.665, 2.035, 14.752], [-0.32, 7.224, 14.151], [2.652, 4.063, 14.658], [-6.514, 13.397, 14.327], [-3.615, 11.543, 14.454], [-1.873, 9.534, 14.323], [-4.035, 7.737, 13.722], [-0.999, 3.671, 16.265], [-9.737, 12.457, 16.328], [-6.463, 10.226, 16.182], [-3.709, 5.917, 16.47], [-7.953, 14.608, 18.479], [1.318, 5.251, 18.476], [-1.214, 7.603, 18.541], [-3.162, 9.646, 17.117], [-5.028, 12.775, 17.739], [0.637, 1.904, 19.248], [-2.133, 4.586, 19.518], [-4.694, 7.023, 19.469], [-5.401, 10.296, 19.662], [-8.772, 11.421, 19.54], [2.651, 3.755, 21.459], [-0.07, 6.565, 21.659], [-2.593, 9.115, 21.578], [-3.46, 12.586, 21.359], [-6.819, 12.707, 21.914]]}, "structure_relaxed_in_r2scan": {"lattice_angstrom": [[4.012, 4.012, 0.0], [-12.035, 12.035, 0.0], [1.427, -4.09, 37.304]], "species": ["Tm", "Tm", "Tm", "P", "Tm", "P", "P", "P", "P", "Tm", "In", "Tm", "Tm", "Tm", "Tm", "In", "P", "In", "Tm", "Tm", "In", "In", "Tm", "P", "Tm", "P", "Tm", "P", "P", "P", "P", "Al", "Al", "Al", "Al", "Al", "Al", "P", "P", "P", "P", "P", "P", "In", "In", "In", "In", "In", "In", "P", "P", "P", "P", "P", "P", "Al", "Al", "Al", "Al", "Al", "Al", "P", "P", "P", "P", "P", "P", "In", "In", "In", "In", "In", "In", "P", "P", "P", "P", "P", "P", "Al", "Al", "Al", "Al", "Al", "Al", "P", "P", "P", "P", "P", "P", "In", "In", "In", "In", "In", "In", "P", "P", "P", "P", "P", "Al", "Al", "Al", "Al", "Al", "Al", "Tm", "P", "Tm", "Tm", "P", "P", "Tm", "Tm", "Tm", "P", "Tm", "P", "P", "P", "Tm", "Tm", "Tm", "Tm", "P", "Tm", "Tm", "Tm", "Tm", "Tm", "Tm", "Tm", "Tm", "Tm", "Tm", "Tm", "Tm", "Tm", "Tm", "Tm", "Tm", "Tm", "Tm", "Tm", "Tm"], "cartesian_positions_angstrom": [[-2.185, 7.172, -15.898], [0.257, 4.502, -15.461], [-4.802, 9.703, -15.056], [-8.463, 11.556, -14.047], [-6.501, 13.601, -13.987], [-0.106, 7.149, -14.007], [-4.041, 7.188, -13.803], [-8.194, 15.68, -13.307], [-0.096, 3.603, -12.905], [-10.21, 13.682, -13.164], [-7.398, 7.97, -13.548], [-2.15, 5.402, -12.994], [2.002, 5.601, -12.854], [-1.896, 9.106, -13.0], [-7.715, 10.634, -11.592], [-4.783, 8.862, -11.685], [-6.0, 12.908, -11.433], [0.045, 7.362, -11.216], [-7.437, 15.122, -10.753], [-0.718, 4.1, -10.272], [-10.122, 13.966, -9.921], [2.117, 5.237, -9.824], [-2.263, 8.013, -9.283], [-7.808, 10.383, -8.776], [-5.733, 12.368, -8.815], [-3.975, 10.174, -8.688], [-6.043, 8.159, -8.71], [-4.078, 6.223, -8.276], [-0.075, 6.063, -8.337], [-7.987, 14.078, -8.284], [-0.025, 2.115, -8.198], [-8.199, 12.008, -7.06], [-0.035, 0.022, -6.993], [0.172, 8.143, -7.067], [0.005, 4.15, -6.91], [-4.13, 10.818, -6.361], [-3.952, 8.196, -6.539], [-6.134, 12.053, -5.79], [-10.094, 12.033, -5.684], [-1.781, 8.014, -5.689], [-6.184, 8.045, -5.755], [2.01, 4.026, -5.676], [-1.973, 4.022, -5.656], [-6.018, 10.03, -4.14], [-6.018, 14.041, -4.14], [-2.006, 6.018, -4.14], [-2.006, 10.03, -4.14], [-10.03, 14.041, -4.14], [2.006, 6.018, -4.14], [-4.012, 10.03, -2.588], [-8.024, 10.03, -2.588], [0.0, 6.018, -2.588], [-4.012, 6.018, -2.588], [-8.024, 14.041, -2.588], [0.0, 2.006, -2.588], [-4.012, 12.035, -1.294], [-8.024, 12.035, -1.294], [0.0, 8.024, -1.294], [-4.012, 8.024, -1.294], [0.0, 0.0, -1.294], [0.0, 4.012, -1.294], [-6.018, 12.035, 0.0], [-10.03, 12.035, 0.0], [-2.006, 8.024, 0.0], [-6.018, 8.024, 0.0], [2.006, 4.012, 0.0], [-2.006, 4.012, 0.0], [-6.018, 10.03, 1.552], [-6.018, 14.041, 1.552], [-2.006, 6.018, 1.552], [-2.006, 10.03, 1.552], [-10.03, 14.041, 1.552], [2.006, 6.018, 1.552], [-4.012, 10.03, 3.104], [-8.024, 10.03, 3.104], [0.0, 6.018, 3.104], [-4.012, 6.018, 3.104], [-8.024, 14.041, 3.104], [0.0, 2.006, 3.104], [-4.012, 12.035, 4.398], [-8.024, 12.035, 4.398], [0.0, 8.024, 4.398], [-4.012, 8.024, 4.398], [0.0, 0.0, 4.398], [0.0, 4.012, 4.398], [-6.03, 12.015, 5.732], [-9.997, 12.04, 5.586], [-2.006, 7.974, 5.741], [-6.024, 7.998, 5.736], [1.997, 4.144, 5.658], [-2.021, 4.005, 5.711], [-2.062, 5.977, 7.362], [-6.082, 14.101, 7.184], [-6.083, 5.959, 7.298], [-1.779, 2.017, 7.387], [1.713, 2.093, 7.04], [-5.999, 10.016, 7.312], [-4.04, 9.843, 9.028], [-4.162, 6.087, 8.988], [-8.039, 9.833, 8.88], [-0.135, 5.502, 9.133], [-8.246, 14.603, 8.647], [-1.177, 3.414, 9.599], [-10.904, 12.617, 9.064], [-7.578, 7.852, 10.168], [-3.547, 3.005, 10.97], [-8.443, 12.05, 9.84], [-4.725, 7.993, 10.589], [2.424, 4.151, 10.616], [0.466, 2.133, 10.689], [-2.449, 5.858, 11.042], [-6.419, 13.948, 10.493], [-4.992, 12.346, 12.024], [-8.034, 14.915, 12.468], [-0.763, 3.299, 12.712], [-6.972, 10.398, 11.883], [-9.966, 12.854, 12.506], [1.196, 5.384, 12.695], [-5.922, 5.262, 11.132], [-2.392, 5.202, 13.859], [-8.277, 11.37, 14.076], [0.679, 2.076, 14.602], [-0.42, 7.138, 13.989], [2.717, 4.05, 14.609], [-6.446, 13.523, 14.187], [-3.677, 11.37, 14.06], [-1.915, 9.418, 13.988], [-4.129, 7.659, 13.486], [-1.063, 3.657, 16.076], [-9.747, 12.413, 16.071], [-6.532, 10.124, 15.789], [-3.848, 5.822, 16.109], [-7.88, 14.469, 18.158], [1.295, 5.192, 18.358], [-1.303, 7.458, 18.068], [-3.269, 9.464, 16.649], [-4.928, 12.598, 17.336], [0.737, 1.775, 18.777], [-2.352, 4.596, 19.047], [-4.876, 7.032, 18.903], [-5.535, 10.237, 19.188], [-8.778, 11.303, 19.051], [2.689, 3.605, 21.013], [-0.19, 6.492, 21.159], [-2.69, 9.088, 20.986], [-3.57, 12.529, 20.871], [-6.896, 12.704, 21.35]]}}], "notes_on_the_results": {"why_null": "Values of interface_energy_J_per_m2 and interface_energy_with_no_reservoir_J_per_m2 that aren't known to be sound are left out.", "notes": ["in cells 1, 2 and 3 the two interfaces together are rich in the semiconductor's anions, as the search could choose among a face's endings and add atoms; a real contact with fewer to draw on could have another barrier", "in all of its cells the two crystals have mixed, so the interface isn't abrupt: the barrier there is that of the mixed layer found, and not of the contact's own crystal and face, and the interface energy includes the heat of that reaction, as far as this thin cell and short search let it go", "the search could add or remove atoms at the chemical potentials given, as if from a reservoir", "in cells 1 and 3 the thin contact has sheared, changed its structure or lost its order, as most atoms in its middle have left its crystal's sites, and the interface energy includes what that gained", "the learned potential has this contact's own cell up to 4% from r²SCAN's, so its choice of cells, and the strain energy that the interface energy rests on, are less sure", "along (001) this ordered alloy is a stack of pure planes, and the search tried only three of each face's four endings, so which parent compound's layer meets the contact, and a surplus of up to a plane, may come from that limit or from only a slight preference"]}, "run_times": ["structure search with the learned potential PET-MAD, 3 runs (95 to 147 atoms): 452 to 521 s each on 16 vCPUs (AMD EPYC, Intel Xeon).", "r²SCAN relaxation in our DFT code, 3 runs (95 to 147 atoms): 148 to 494 s each on 16 vCPUs (AMD EPYC, Intel Xeon).", "r²SCAN single point in our DFT code (147 atoms): 1,765 s on 16 vCPUs (Intel Xeon).", "r²SCAN single point in our DFT code, 2 runs (95 to 147 atoms): 63 to 170 s each on 16 vCPUs (AMD EPYC)."]}